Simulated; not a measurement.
{"formula": "RuSbTe", "space_group": "P2_1/c", "property": "electric field gradients and quadrupole couplings", "method": {"name": "r²SCAN", "program": "dft", "known_error": "In our tests on 74 crystals, 83 quadrupole couplings of various elements lay typically 10% from the measured ones, and within 25% four times in five, though small ones can be far off."}, "notes": ["The gradients are for atoms at rest. Vzz is the tensor's principal value of largest size. A coupling is the size of eQVzz/h, for the isotope's tabulated quadrupole moment Q (Stone, IAEA, INDC(NDS)-0833, 2021).", "Spin–orbit coupling is left out, which can move the gradients at and beside Sb and Te. In our tests it moved some heavy elements' by next to nothing, and Bi's in Bi₂Se₃ by over half."], "caution": "The crystal's structure or ground state is in some doubt; see the notes after the results.", "values": {"sites": {"Ru": {"Vzz_1e21_V_per_m2": -6.51, "asymmetry": 0.29, "isotope": "101Ru", "quadrupole_coupling_size_MHz": 72.5, "highest_NQR_line_MHz": 21.4}, "Sb": {"Vzz_1e21_V_per_m2": 30.5, "asymmetry": 0.32, "Vzz_axis": "towards a neighbouring Te", "isotope": "121Sb", "quadrupole_coupling_size_MHz": 400, "highest_NQR_line_MHz": 118}, "Te": {"Vzz_1e21_V_per_m2": -15.0, "asymmetry": 0.65}}}, "structure": {"cell": {"a": 6.649, "b": 6.565, "c": 6.712, "beta": 113.97}, "sites": [["Ru", "4e", 0.2234, 0.0003, 0.2062], ["Sb", "4e", 0.3592, 0.1397, 0.6179], ["Te", "4e", 0.1537, 0.6349, 0.3199]], "relaxed_in": "r²SCAN", "starting_structure": "a calculated one from the Materials Project"}, "ground_state": {"method": "r²SCAN", "program": "dft", "energy_above_hull_meV_per_atom": 0, "magnetic_order": "none"}, "notes_on_the_results": {"notes": ["By Löwdin's projections, Sb's p orbital along the axis of Vzz holds 0.91 electrons, and the two across it 1.16 each on average. These counts move charge from anions to cations, so they compare only between sites with like neighbours, and to about 0.03 electron. They can explain a change of tens of percent in a gradient, but no smaller one.", "The remaining notes are on the crystal's structure and ground state.", "Without spin–orbit coupling, a narrow gap in r²SCAN of a compound of Sb, Te, Hg or Tl can be too wide as well as too narrow."]}, "run_times": {"this_property": ["r²SCAN single point with electric field gradients (12 atoms, 150 k-points): 25 s on 4 vCPUs (Intel Xeon).", "r²SCAN single point (12 atoms, 150 k-points): 39 s on 4 vCPUs (Intel Xeon).", "Together these used 4.3 vCPU-minutes."]}}